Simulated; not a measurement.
{"formula": "Ti3NbZn8", "space_group": "P3m1", "property": "magnetic moments under pressure", "method": {"name": "r²SCAN, from cells of slightly less and more volume with the shape and atoms relaxed, at 0 K", "program": "dft", "known_error": "In our tests of r²SCAN on three strongly magnetic metals, the net moment's fall with pressure was within 12% of the measured one in two of them, but three times too small in YFe₂, and in 29 crystals whose d ln m/d ln V was 1 or more, another meta-GGA found no magnetic order in half, and typically differed by a factor of two in the rest."}, "notes": ["The remaining notes are on the crystal's structure and ground state.", "r²SCAN can give a metal moments that are too large, or that the real one lacks, and can choose the wrong order."], "structure": {"cell": {"a": 5.023, "c": 8.103}, "sites": [["Ti", "1a", 0, 0, 0], ["Ti", "1a", 0, 0, 0.3666], ["Ti", "1b", "1/3", "2/3", 0.5049], ["Nb", "1b", "1/3", "2/3", 0.8717], ["Zn", "1c", "2/3", "1/3", 0.4332], ["Zn", "1c", "2/3", "1/3", 0.934], ["Zn", "3d", 0.4947, 0.5053, 0.1852], ["Zn", "3d", 0.8383, 0.1617, 0.6842]], "relaxed_in": "r²SCAN", "starting_structure": "a calculated one from the Alexandria database"}, "values": {"log_moment_slope_with_log_volume": 0.78, "hydrostatic_bulk_modulus_GPa": 126}, "ground_state": {"method": "r²SCAN", "program": "dft", "energy_above_hull_meV_per_atom": 21, "magnetic_order": "antiferromagnetic"}, "notes_on_the_results": {"notes": ["With 2% less and more volume (steps of 0.02 in ln V), and the shape and atoms relaxed, in the same magnetic order, the pressure changes by +2.64 and −2.41 GPa, which is a bulk modulus of 126 GPa. Each 1% of volume changes a by 0.34% and c by 0.33%.", "The integral of the spin density's size, which is 0.42 μB per atom, changes by −1.54% when squeezed and by +1.58% when stretched, so d ln m/d ln V is 0.78."]}, "run_times": {"this_property": ["r²SCAN relaxation in a fixed cell, 5 runs (24 atoms, 300 k-points, spin-polarised): from 51 s (3 steps) to 2.5 min (2 steps) on 16 vCPUs, summing to 7.1 min."]}}